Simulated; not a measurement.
{"material": "amorphous Sn₇₁Al₁₉Ga₁₀ oxide", "family": "amorphous oxide semiconductors", "design": {"base": "Sn", "second": "Al", "second_percent": 19, "third": "Ga", "third_percent": 10, "fourth": null, "fourth_percent": 0}, "nominal_atomic_percent": {"Al": 6.65, "Ga": 3.5, "O": 64.97, "Sn": 24.87}, "method": "One cell of this glass, which learned potentials quenched from the melt and DFT then relaxed. One cell's values scatter about the glass's. Springs kept the hot anions from pairing. So fast a quench leaves more disorder than a real glass has, and the composition may really crystallise or unmix. VASP then calculated the cells in r²SCAN+rVV10 at one k-point, without spin. A cell counts as relaxed if no force is over 0.15 eV/Å. A learned potential proposes how the ions follow a strain or a field, and directions in which it slides are pinned. That can leave one cell's modulus a fifth too high. The moduli are Voigt's averages, an upper bound. Neighbours are counted within 1.32 times the cation's usual distance to its three nearest anions, and their means are over the cations. The mean bond length averages each kind of bond's median. The formation energy is from the elements' crystals and molecules, whose runs had their own cutoff and k-meshes, with no correction. The electrons' responses are plain r²SCAN's. ε∞ is from our DFT code, by perturbation theory on a 3×3×3 mesh, with the cells as VASP had relaxed them. The ions' part of κ is VASP's, with Born charges from a finite field at one k-point. The spectrum is VASP's, of independent electrons on a 3×3×3 mesh, with the empty bands raised by HSE06's shift. Tauc's line is fitted where α is 30,000 to 200,000 per cm, and no gap is given where it ends well below the cells' lowest transitions. The index is at 633 nm, from our DFT code's ε∞, with that spectrum's dispersion.", "check_against_measurements": {"summary": "Against measurements on dense films and bulk glasses of oxides and oxynitrides, this method's mean error, and its root-mean-square error in a change, were: density 1% low and 5% (45 cases); Young's modulus 18% low and 21% (29 cases); index 1% high and 3% (34 cases); dielectric constant κ 3% low and 37% (76 cases); Tauc gap 13% low and 23% (31 cases, and 1 with no value). Over amorphous materials of all sorts, they were 1% high and 2% for 50 bond lengths, and 1% high and 13% for 53 coordination numbers. No formation energy or thermal conductivity was compared. Those cases had ε∞ from VASP's finite field at one k-point, so the index and κ with our DFT code's ε∞ haven't been compared with measurements.", "properties": {"density": {"bar": "met", "least_change_taken_as_resolved": "12%"}, "Young's modulus": {"bar": "missed, with an error in a change of 21% (23% among films), against a bar of 11% and 64% for predicting no change", "least_change_taken_as_resolved": "26%"}, "refractive index": {"bar": "missed, with an error in a change of 4.1% among films, against a bar of 3.5% and 19% for predicting no change", "least_change_taken_as_resolved": "7%"}, "dielectric constant κ": {"bar": "missed, with an error in a change of 37% (45% among films), against a bar of 15% and 90% for predicting no change", "least_change_taken_as_resolved": "57%"}, "mean bond length": {"bar": "missed, with an error in a change of 2.7% among films, against a bar of 2% and 22% for predicting no change", "least_change_taken_as_resolved": "4%"}, "mean coordination number": {"bar": "missed, with an error in a change of 13% (15% among films), against a bar of 10% and 69% for predicting no change", "least_change_taken_as_resolved": "17%"}}}, "atoms_in_the_cell": {"Al": 7, "Ga": 3, "O": 65, "Sn": 25}, "density_g_per_cm3": 5.984, "youngs_modulus_gpa": 135.33, "mean_coordination": 5.571, "mean_bond_length_angstrom": 2.01, "formation_energy_ev_per_atom": -2.027, "static_dielectric_constant": 12.548, "refractive_index": 2.034, "tauc_gap_ev": 2.754, "bulk_modulus_gpa": 121.102, "shear_modulus_gpa": 51.505, "electronic_dielectric_constant": 3.973, "hse06_gap_between_levels_at_gamma_ev": 2.505, "failures": [], "structure_from_the_learned_potential": {"cubic_cell_side_angstrom": 10.712, "positions_angstrom": {"Al": [[5.534, 2.835, 9.906], [7.606, 3.142, 7.528], [6.742, 1.724, 2.26], [10.549, 3.194, 9.049], [5.298, 8.212, 8.272], [6.702, 9.368, 3.125], [1.692, 1.258, 10.106]], "Ga": [[4.428, 0.698, 8.365], [1.359, 0.92, 5.925], [8.07, 5.156, 9.276]], "O": [[4.559, 4.284, 10.39], [1.412, 7.451, 7.248], [8.797, 3.88, 4.962], [4.241, 7.633, 6.173], [5.831, 7.756, 2.992], [9.585, 4.377, 10.102], [0.658, 3.009, 3.931], [4.586, 0.983, 5.407], [10.158, 1.036, 5.421], [7.417, 1.48, 6.773], [5.756, 2.599, 1.042], [3.602, 5.082, 6.52], [0.968, 3.921, 1.572], [8.735, 0.012, 9.164], [5.312, 6.246, 8.578], [3.63, 8.158, 8.987], [4.956, 7.478, 0.557], [8.348, 8.74, 3.882], [5.866, 0.094, 2.29], [8.694, 3.643, 2.364], [0.244, 4.681, 7.86], [3.276, 5.726, 1.364], [7.831, 0.989, 0.92], [3.67, 8.997, 3.785], [8.468, 6.3, 2.435], [9.376, 2.567, 7.845], [7.009, 3.514, 9.184], [9.428, 9.01, 0.121], [2.699, 1.76, 0.775], [6.562, 8.936, 9.477], [4.424, 2.565, 8.361], [9.263, 6.819, 5.419], [6.685, 6.074, 4.966], [10.627, 1.884, 10.259], [7.702, 1.305, 3.809], [7.319, 8.965, 1.429], [3.136, 3.357, 3.036], [2.768, 0.229, 9.024], [5.584, 0.949, 9.795], [6.323, 9.549, 4.909], [0.931, 10.504, 0.354], [3.101, 6.146, 3.901], [8.655, 9.33, 7.001], [6.025, 5.263, 2.098], [1.603, 2.77, 9.013], [4.998, 9.887, 7.506], [10.31, 1.212, 2.243], [6.165, 3.669, 6.423], [2.371, 5.405, 9.073], [7.734, 6.54, 10.358], [6.08, 3.125, 3.54], [0.997, 5.298, 5.353], [0.202, 5.997, 2.841], [0.951, 8.388, 9.413], [2.364, 8.439, 1.705], [2.507, 9.999, 6.164], [2.176, 2.489, 6.24], [1.83, 0.62, 3.865], [0.537, 0.055, 7.525], [9.429, 6.943, 8.427], [10.654, 9.028, 2.491], [6.65, 7.522, 7.193], [1.054, 8.015, 4.627], [8.156, 4.902, 7.419], [0.244, 6.5, 0.248]], "Sn": [[4.451, 3.993, 1.681], [6.434, 10.346, 0.276], [0.619, 6.432, 8.901], [9.951, 7.528, 3.651], [9.526, 2.199, 3.855], [1.656, 4.732, 3.443], [7.659, 8.16, 5.67], [6.82, 7.012, 1.299], [3.943, 7.367, 2.436], [1.754, 9.438, 3.426], [6.216, 1.974, 5.229], [7.389, 4.769, 3.565], [3.907, 6.222, 10.031], [2.449, 6.745, 5.736], [1.536, 2.001, 2.317], [9.835, 5.082, 6.249], [4.431, 9.69, 5.545], [5.588, 5.685, 6.626], [2.054, 9.299, 8.046], [9.284, 0.582, 7.257], [9.99, 4.958, 1.293], [8.546, 8.633, 9.013], [9.66, 0.401, 0.378], [2.788, 3.623, 7.703], [0.624, 8.499, 0.634]]}}, "structure_relaxed_by_dft": {"cubic_cell_side_angstrom": 10.693, "positions_angstrom": {"Al": [[5.532, 2.837, 9.884], [7.595, 3.133, 7.515], [6.728, 1.727, 2.254], [10.529, 3.183, 9.036], [5.285, 8.194, 8.252], [6.696, 9.366, 3.122], [1.697, 1.254, 10.088]], "Ga": [[4.43, 0.711, 8.321], [1.349, 0.914, 5.913], [8.074, 5.178, 9.237]], "O": [[4.543, 4.281, 10.362], [1.403, 7.439, 7.229], [8.781, 3.862, 4.946], [4.245, 7.627, 6.164], [5.826, 7.749, 2.996], [9.569, 4.369, 10.082], [0.648, 3.005, 3.932], [4.563, 0.99, 5.436], [10.131, 1.012, 5.415], [7.401, 1.47, 6.766], [5.747, 2.599, 1.033], [3.608, 5.071, 6.504], [0.98, 3.907, 1.566], [8.703, 0.003, 9.165], [5.302, 6.236, 8.562], [3.614, 8.141, 8.972], [4.945, 7.481, 0.563], [8.34, 8.733, 3.87], [5.834, 0.103, 2.29], [8.674, 3.628, 2.349], [0.237, 4.663, 7.847], [3.26, 5.723, 1.363], [7.814, 0.989, 0.927], [3.667, 8.997, 3.77], [8.452, 6.289, 2.423], [9.359, 2.561, 7.825], [7.004, 3.524, 9.166], [9.411, 8.976, 0.126], [2.708, 1.757, 0.78], [6.53, 8.923, 9.46], [4.422, 2.582, 8.341], [9.251, 6.802, 5.41], [6.668, 6.058, 4.948], [10.605, 1.877, 10.244], [7.681, 1.286, 3.802], [7.305, 8.966, 1.425], [3.139, 3.35, 3.049], [2.776, 0.234, 9.009], [5.586, 0.961, 9.761], [6.318, 9.545, 4.904], [0.937, 10.481, 0.349], [3.102, 6.141, 3.894], [8.652, 9.299, 7.0], [6.005, 5.252, 2.081], [1.605, 2.77, 9.013], [4.999, 9.861, 7.488], [10.296, 1.198, 2.241], [6.161, 3.656, 6.406], [2.372, 5.404, 9.033], [7.706, 6.571, 10.317], [6.066, 3.116, 3.53], [1.005, 5.283, 5.351], [0.196, 5.971, 2.848], [0.937, 8.37, 9.392], [2.365, 8.42, 1.696], [2.499, 9.984, 6.155], [2.153, 2.494, 6.233], [1.831, 0.621, 3.865], [0.534, 0.056, 7.54], [9.401, 6.903, 8.419], [10.634, 9.012, 2.482], [6.653, 7.504, 7.188], [1.053, 8.006, 4.617], [8.134, 4.897, 7.379], [0.251, 6.477, 0.249]], "Sn": [[4.429, 3.98, 1.666], [6.409, 10.339, 0.276], [0.614, 6.416, 8.879], [9.936, 7.516, 3.644], [9.507, 2.179, 3.849], [1.659, 4.721, 3.447], [7.653, 8.148, 5.659], [6.809, 7.011, 1.3], [3.939, 7.358, 2.439], [1.749, 9.424, 3.413], [6.201, 1.964, 5.217], [7.372, 4.76, 3.547], [3.895, 6.216, 10.015], [2.458, 6.73, 5.734], [1.539, 1.999, 2.32], [9.825, 5.059, 6.224], [4.425, 9.672, 5.534], [5.597, 5.664, 6.619], [2.044, 9.29, 8.038], [9.262, 0.567, 7.26], [9.978, 4.936, 1.293], [8.504, 8.591, 9.015], [9.641, 0.39, 0.381], [2.779, 3.626, 7.691], [0.626, 8.477, 0.631]]}}, "run_times": ["r²SCAN response to a field in our DFT code, 4 runs (97 to 100 atoms): 24 to 28 s each on one H100."]}